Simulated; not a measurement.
{"formula": "Y2Fe7B3", "space_group": "P6/mmm", "property": "Bader charges", "method": {"name": "r²SCAN, with Bader's analysis of the density", "program": "our DFT code", "known_error": "In our tests on over 100 crystals, our DFT code's and VASP's mean charges of an element differed by 0.01 e in the median, and by about 0.3 e at most, in perchlorates, where our DFT code's match a calculation with all the electrons."}, "notes": ["Sites are numbered by element in the order of the structure's list, and are given only where an element's atoms differ by 0.05 e or more.", "A Bader charge is not an oxidation state: in a salt it's usually smaller, and in an alloy it also counts how the atoms share the space.", "Our own script averages the atoms' charges, and gives any maximum of the density on a bond between two like atoms of a non-metal or metalloid to those atoms.", "Electrons between the atoms, as in an electride, count as an atom's unless the density has a maximum there.", "The remaining notes are on the crystal's structure and ground state.", "r²SCAN puts the magnetic metals Cr, Fe and Co too low in energy beside many of their compounds, so one that has been made can seem unstable, most of all where that element is among its competing phases.", "r²SCAN can give a metal moments that are too large, or that the real one lacks, and can choose the wrong order."], "caution": "The crystal's structure or ground state is in some doubt; see the notes after the results.", "values": {"mean_charges_e": {"Y": 1.61, "Fe": -0.06, "B": -0.92}, "charges_of_unlike_sites_e": {"Y1": 1.64, "Y2": 1.59, "Y3": 1.6, "Fe1": -0.27, "Fe2": -0.15, "Fe3": 0.08}, "mean_basin_volumes_Å3": {"Y": 14.3, "Fe": 13.0, "B": 10.3}}, "structure": {"cell": {"a": 5.165, "c": 13.037}, "sites": [["Y", "1a", 0, 0, 0], ["Y", "1b", 0, 0, 0.5], ["Y", "2e", 0, 0, 0.2601], ["Fe", "2c", "1/3", "2/3", 0], ["Fe", "6i", 0.5, 0, 0.1546], ["Fe", "6i", 0.5, 0, 0.385], ["B", "2d", "1/3", "2/3", 0.5], ["B", "4h", "1/3", "2/3", 0.269]], "relaxed_in": "r²SCAN", "starting_structure": "a guess, made by putting other elements into another crystal's structure, and relaxing or resizing it with learned potentials"}, "ground_state": {"method": "r²SCAN", "program": "our DFT code", "energy_above_hull_meV_per_atom": 50, "magnetic_order": "antiferromagnetic"}, "notes_on_the_results": {"notes": ["The remaining notes are on the crystal's structure and ground state.", "Against the structure on which the magnetic orders were first compared, the lowest one's relaxation strains the crystal by up to 2.5% and shifts atoms by up to 0.05 Å."]}, "run_times": {"this_property": ["Our DFT code, r²SCAN single point with Bader charges (48 atoms, 200 k-points, spin-polarised): 5.0 min on 16 vCPUs (Intel Xeon)."]}}